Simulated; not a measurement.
{"series": "Core levels of the products of the adsorption of trimethylsilyl compounds, Me3SiX, on bare RuAl(110)", "what_changes": "the group X", "about": "These values are gathered from the members' own records, and the series may have further members that aren't given here. A pair of members is compared in the methods that have both. The methods disagree on it if two put it in opposite orders, each by more than any stated margin, and it's otherwise too close to tell if one is within that margin. Signs are counted likewise. A percentage is null where the mean size is within the margin. Agreement between methods doesn't show that they're right.", "quantities": [{"quantity": "Si 2p3/2 binding energy from the Fermi level, in eV", "methods_and_checks": ["Plane-wave PAW DFT in VASP 6.6.1, as the difference of total energies with and without a core hole, corrected on a surface for the hole's periodic images. Each functional takes the same structure, which r²SCAN+rVV10 in our DFT code relaxed, mostly from a learned potential's proposal. Each element's binding energies are tied to one measured line, so the functionals' agreement on their size shows little, and it's their changes between members that test them. The runs have a frozen core, and on our test molecules r²SCAN's 2p shifts of Al, Si, P and S were on average 6 to 7% larger than all-electron PySCF's, by up to 0.6 eV, and some metals' were off by as large a share or more. A small shift whose initial- and final-state parts nearly cancel can be off by a larger one. A member with unlike atoms of an element gives the sort that its note names. Unless the quantity names an element, that atom can be of another element from one member to the next, as the one that binds comes first. Outside metals each face has its own zero, its vacuum level, so a change of binding energy between faces includes that of their potentials, and spectra wouldn't show it as it stands. Members can differ in their site and coverage, and their own records have the known errors."], "members": [{"member": "SiHMe3", "note": "2p3/2 of Si in C2H6Si, bonded to 2 C, and to 2 Ru of the surface; its sort is unchecked against measurements", "r²SCAN": 99.35, "RPBE": 99.41, "PBEsol": 99.46}, {"member": "SiMe3F", "note": "2p3/2 of Si in C2H6FSi, bonded to F and 2 C, and to Ru of the surface; its sort is unchecked against measurements", "r²SCAN": 100.25, "RPBE": 100.28, "PBEsol": 100.3}, {"member": "SiMe3Cl", "note": "2p3/2 of Si in C2H6Si, bonded to 2 C, and to 2 Ru of the surface; its sort is unchecked against measurements", "r²SCAN": 99.08, "RPBE": 99.17, "PBEsol": 99.24}, {"member": "SiMe3(OMe)", "note": "2p3/2 of Si in C3H9OSi, bonded to O and 3 C; its sort is unchecked against measurements", "r²SCAN": 101.06, "RPBE": 101.03, "PBEsol": 100.96}, {"member": "SiMe3(NHSiMe3)", "note": "2p3/2 of Si in C5H16NSi2, bonded to N and 2 C, and to Ru of the surface; its sort is unchecked against measurements", "r²SCAN": 99.95, "RPBE": 99.98, "PBEsol": 100.01}], "agreement": {"margin": 0.1, "all methods": {"on_each_member's_sign": {"agree": 5, "disagree": 0}, "on_each_pair's_order": {"agree": 10, "disagree": 0}}, "RPBE against r²SCAN": {"on_each_member's_sign": {"agree": 5, "disagree": 0}, "on_each_pair's_order": {"agree": 10, "disagree": 0}, "mean_difference": 0.036, "mean_absolute_difference_as_percent_of_the_mean_size": 0.0, "mean_absolute_difference_in_changes_between_members_as_percent_of_their_mean_size": 5.6}, "PBEsol against r²SCAN": {"on_each_member's_sign": {"agree": 5, "disagree": 0}, "on_each_pair's_order": {"agree": 10, "disagree": 0}, "mean_difference": 0.056, "mean_absolute_difference_as_percent_of_the_mean_size": 0.1, "mean_absolute_difference_in_changes_between_members_as_percent_of_their_mean_size": 11.9}}}, {"quantity": "shift of the named atom's line from the free molecule's, in eV", "methods_and_checks": ["Plane-wave PAW DFT in VASP 6.6.1, as the difference of total energies with and without a core hole, corrected on a surface for the hole's periodic images. Each functional takes the same structure, which r²SCAN+rVV10 in our DFT code relaxed, mostly from a learned potential's proposal. Each element's binding energies are tied to one measured line, so the functionals' agreement on their size shows little, and it's their changes between members that test them. The runs have a frozen core, and on our test molecules r²SCAN's 2p shifts of Al, Si, P and S were on average 6 to 7% larger than all-electron PySCF's, by up to 0.6 eV, and some metals' were off by as large a share or more. A small shift whose initial- and final-state parts nearly cancel can be off by a larger one. A member with unlike atoms of an element gives the sort that its note names. Unless the quantity names an element, that atom can be of another element from one member to the next, as the one that binds comes first. Outside metals each face has its own zero, its vacuum level, so a change of binding energy between faces includes that of their potentials, and spectra wouldn't show it as it stands. Members can differ in their site and coverage, and their own records have the known errors."], "members": [{"member": "SiHMe3", "note": "2p3/2 of Si in C2H6Si, bonded to 2 C, and to 2 Ru of the surface; counted from free SiHMe3's Si bonded to H and 3 C; its sort is unchecked against measurements", "r²SCAN": -1.87, "RPBE": -1.93, "PBEsol": -1.74}, {"member": "SiMe3F", "note": "2p3/2 of Si in C2H6FSi, bonded to F and 2 C, and to Ru of the surface; counted from free SiMe3F's Si bonded to F and 3 C; its sort is unchecked against measurements", "r²SCAN": -2.06, "RPBE": -2.08, "PBEsol": -1.92}, {"member": "SiMe3Cl", "note": "2p3/2 of Si in C2H6Si, bonded to 2 C, and to 2 Ru of the surface; counted from free SiMe3Cl's Si bonded to 3 C and Cl; its sort is unchecked against measurements", "r²SCAN": -3.09, "RPBE": -3.06, "PBEsol": -2.85}, {"member": "SiMe3(OMe)", "note": "2p3/2 of Si in C3H9OSi, bonded to O and 3 C; counted from free SiMe3(OMe)'s Si bonded to O and 3 C; its sort is unchecked against measurements", "r²SCAN": -0.51, "RPBE": -0.62, "PBEsol": -0.54}, {"member": "SiMe3(NHSiMe3)", "note": "2p3/2 of Si in C5H16NSi2, bonded to N and 2 C, and to Ru of the surface; counted from free SiMe3(NHSiMe3)'s Si bonded to N and 3 C; its sort is unchecked against measurements", "r²SCAN": -1.2, "RPBE": -1.24, "PBEsol": -1.08}], "agreement": {"margin": 0.1, "all methods": {"on_each_member's_sign": {"agree": 5, "disagree": 0}, "on_each_pair's_order": {"agree": 10, "disagree": 0}}, "RPBE against r²SCAN": {"on_each_member's_sign": {"agree": 5, "disagree": 0}, "on_each_pair's_order": {"agree": 10, "disagree": 0}, "mean_difference": -0.04, "mean_absolute_difference_as_percent_of_the_mean_size": 3.0, "mean_absolute_difference_in_changes_between_members_as_percent_of_their_mean_size": 5.3}, "PBEsol against r²SCAN": {"on_each_member's_sign": {"agree": 5, "disagree": 0}, "on_each_pair's_order": {"agree": 10, "disagree": 0}, "mean_difference": 0.12, "mean_absolute_difference_as_percent_of_the_mean_size": 7.6, "mean_absolute_difference_in_changes_between_members_as_percent_of_their_mean_size": 9.3}}}, {"quantity": "C 1s binding energy from the Fermi level, in eV", "methods_and_checks": ["Plane-wave PAW DFT in VASP 6.6.1, as the difference of total energies with and without a core hole, corrected on a surface for the hole's periodic images. Each functional takes the same structure, which r²SCAN+rVV10 in our DFT code relaxed, mostly from a learned potential's proposal. Each element's binding energies are tied to one measured line, so the functionals' agreement on their size shows little, and it's their changes between members that test them. The runs have a frozen core, and on our test molecules r²SCAN's 2p shifts of Al, Si, P and S were on average 6 to 7% larger than all-electron PySCF's, by up to 0.6 eV, and some metals' were off by as large a share or more. A small shift whose initial- and final-state parts nearly cancel can be off by a larger one. A member with unlike atoms of an element gives the sort that its note names. Unless the quantity names an element, that atom can be of another element from one member to the next, as the one that binds comes first. Outside metals each face has its own zero, its vacuum level, so a change of binding energy between faces includes that of their potentials, and spectra wouldn't show it as it stands. Members can differ in their site and coverage, and their own records have the known errors."], "members": [{"member": "SiHMe3", "note": "1s of C in CH3, bonded to 3 H, and to 2 Ru of the surface; its sort is unchecked against measurements", "r²SCAN": 283.74, "RPBE": 283.82, "PBEsol": 283.9}, {"member": "SiMe3F", "note": "1s of C in CH3, bonded to 3 H, and to 2 Ru of the surface; its sort is unchecked against measurements", "r²SCAN": 283.84, "RPBE": 283.92, "PBEsol": 284.0}, {"member": "SiMe3Cl", "note": "1s of C in CH3, bonded to 3 H, and to 2 Ru of the surface; its sort is unchecked against measurements", "r²SCAN": 283.82, "RPBE": 283.9, "PBEsol": 283.97}, {"member": "SiMe3(OMe)", "note": "1s of C in CH3, bonded to 3 H, and to 2 Ru and Al of the surface; its sort is unchecked against measurements", "r²SCAN": 284.17, "RPBE": 284.22, "PBEsol": 284.27}, {"member": "SiMe3(NHSiMe3)", "note": "1s of C in CH3, bonded to 3 H, and to 2 Ru of the surface; its sort is unchecked against measurements", "r²SCAN": 283.86, "RPBE": 283.94, "PBEsol": 284.01}], "agreement": {"margin": 0.1, "all methods": {"on_each_member's_sign": {"agree": 5, "disagree": 0}, "on_each_pair's_order": {"agree": 5, "disagree": 0, "too_close_to_tell": 5}}, "RPBE against r²SCAN": {"on_each_member's_sign": {"agree": 5, "disagree": 0}, "on_each_pair's_order": {"agree": 5, "disagree": 0, "too_close_to_tell": 5}, "mean_difference": 0.074, "mean_absolute_difference_as_percent_of_the_mean_size": 0.0, "mean_absolute_difference_in_changes_between_members_as_percent_of_their_mean_size": 6.7}, "PBEsol against r²SCAN": {"on_each_member's_sign": {"agree": 5, "disagree": 0}, "on_each_pair's_order": {"agree": 5, "disagree": 0, "too_close_to_tell": 5}, "mean_difference": 0.144, "mean_absolute_difference_as_percent_of_the_mean_size": 0.1, "mean_absolute_difference_in_changes_between_members_as_percent_of_their_mean_size": 14.4}}}, {"quantity": "shift from the substrate's own line, of a surface atom that the species has changed, in eV", "methods_and_checks": ["Plane-wave PAW DFT in VASP 6.6.1, as the difference of total energies with and without a core hole, corrected on a surface for the hole's periodic images. Each functional takes the same structure, which r²SCAN+rVV10 in our DFT code relaxed, mostly from a learned potential's proposal. Each element's binding energies are tied to one measured line, so the functionals' agreement on their size shows little, and it's their changes between members that test them. The runs have a frozen core, and on our test molecules r²SCAN's 2p shifts of Al, Si, P and S were on average 6 to 7% larger than all-electron PySCF's, by up to 0.6 eV, and some metals' were off by as large a share or more. A small shift whose initial- and final-state parts nearly cancel can be off by a larger one. A member with unlike atoms of an element gives the sort that its note names. Unless the quantity names an element, that atom can be of another element from one member to the next, as the one that binds comes first. Outside metals each face has its own zero, its vacuum level, so a change of binding energy between faces includes that of their potentials, and spectra wouldn't show it as it stands. Members can differ in their site and coverage, and their own records have the known errors."], "members": [{"member": "SiHMe3", "note": "3d5/2 of surface Ru bonded to 6 Al and 4 Ru, and to C and Si of the species; its sort is unchecked against measurements", "r²SCAN": 0.43, "RPBE": 0.39, "PBEsol": 0.37}, {"member": "SiMe3F", "note": "3d5/2 of surface Ru bonded to 6 Al and 4 Ru, and to C and Si of the species; its sort is unchecked against measurements", "r²SCAN": 0.49, "RPBE": 0.45, "PBEsol": 0.43}, {"member": "SiMe3Cl", "note": "3d5/2 of surface Ru bonded to 6 Al and 4 Ru, and to C and Si of the species; its sort is unchecked against measurements", "r²SCAN": 0.46, "RPBE": 0.43, "PBEsol": 0.41}, {"member": "SiMe3(OMe)", "note": "3d5/2 of surface Ru bonded to 6 Al and 4 Ru, and to C of the species; its sort is unchecked against measurements", "r²SCAN": 0.12, "RPBE": 0.1, "PBEsol": 0.12}, {"member": "SiMe3(NHSiMe3)", "note": "3d5/2 of surface Ru bonded to 6 Al and 4 Ru, and to C and Si of the species; its sort is unchecked against measurements", "r²SCAN": 0.42, "RPBE": 0.38, "PBEsol": 0.36}], "agreement": {"margin": 0.1, "all methods": {"on_each_member's_sign": {"agree": 4, "disagree": 0, "too_close_to_tell": 1}, "on_each_pair's_order": {"agree": 4, "disagree": 0, "too_close_to_tell": 6}}, "RPBE against r²SCAN": {"on_each_member's_sign": {"agree": 4, "disagree": 0, "too_close_to_tell": 1}, "on_each_pair's_order": {"agree": 4, "disagree": 0, "too_close_to_tell": 6}, "mean_difference": -0.034, "mean_absolute_difference_as_percent_of_the_mean_size": 8.9, "mean_absolute_difference_in_changes_between_members_as_percent_of_their_mean_size": 6.4}, "PBEsol against r²SCAN": {"on_each_member's_sign": {"agree": 5, "disagree": 0}, "on_each_pair's_order": {"agree": 4, "disagree": 0, "too_close_to_tell": 6}, "mean_difference": -0.046, "mean_absolute_difference_as_percent_of_the_mean_size": 12.0, "mean_absolute_difference_in_changes_between_members_as_percent_of_their_mean_size": 16.7}}}]}